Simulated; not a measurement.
{"formula": "Cs3ScU2Se6", "space_group": "C2/m", "property": "orbital make-up of the electronic states", "method": {"name": "r²SCAN+rVV10, with Löwdin's projections of the states", "program": "our DFT code", "known_error": "In our tests on 61 crystals, our DFT code and VASP agreed within 0.05 eV on a centre and 1 point on a share nine times in ten, but another choice of orbitals often changes a share by 10 to 60% of itself, and typically moves a centre by 0.1 eV, or by 0.3 for an early metal's d and 0.7 for a metal's p."}, "notes": ["Our DFT code projects the states on free atoms' orbitals, made orthogonal by Löwdin's method, and our own script averages over energy, so counts and shares are approximate.", "A shell's centre is the mean energy of the middle 80% of its filled states, over all its element's atoms, and its marks are the means around their 10% and 90% points. Its count includes its share of the bonds, so a formally empty shell has one too.", "Energies are from the Fermi level, and states are counted down to −12 eV, or −17 for Cs 5p, Sc 3d, U 6d and Se 4p. A shell may have gaps between its marks, so its centre is a mean and needn't be a level. Weight in a distant band can pull a mark far out, and the centre too.", "In reality the 5f states of U are much changed by spin–orbit coupling and by correlation, which are left out, so their figures are only a rough guide.", "Densities of states are of both spins, and are converged to about 5%, except beside narrow peaks and in dips. Those at the Fermi level are averaged over about 0.1 eV, so beside a steep edge they take in its tail.", "The empty d shell of Cs isn't projected on, though those of Ca, Sr and Ba are. So the other atoms' figures take in part of that weight, and can read up to about a fifth higher than they would beside one of those three.", "The rest of the states lies in shells that aren't named, such as most elements' outer s, or in no orbital, as between the atoms. Most metals' empty p shells aren't projected on, so their neighbours' counts and shares take in part of that weight.", "The d shells of Sc and U are wide enough to take in part of the neighbours' states, so their weight in the filled states and at the Fermi level can be too high.", "These states are calculated without spin–orbit coupling, which would split Cs 5p and Se 4p.", "The remaining notes are on the crystal's structure and ground state.", "A partly filled 5f shell has several states in r²SCAN, and a calculation can end in one that is up to 0.1 eV per atom above the lowest, with another gap and another ranking of the magnetic orders.", "The ground state's moments on uranium are the spins alone, without the orbital moments that spin–orbit coupling brings. The real moments on uranium, and their order, may be quite different, or they may vanish.", "r²SCAN puts the filled 5f levels of uranium too high and the empty ones too low, which can close a gap, and then makes its magnetic order unreliable.", "r²SCAN+rVV10 can give a metal moments that are too large, or that the real one lacks, and can choose the wrong order."], "caution": "Some of these results are doubtful; see the notes after them.", "structure": {"cell": {"a": 7.334, "b": 12.685, "c": 8.672, "beta": 106.37}, "sites": [["Cs", "2a", 0, 0, 0], ["Cs", "4g", 0, 0.3296, 0], ["Sc", "2d", 0, 0.5, 0.5], ["U", "4h", 0, 0.1661, 0.5], ["Se", "4i", 0.2473, 0, 0.6881], ["Se", "8j", 0.2196, 0.3423, 0.6859]], "relaxed_in": "r²SCAN+rVV10", "starting_structure": "a calculated one from the Alexandria database"}, "values": {"filled_shells": {"Cs 5p": {"electrons_per_atom": 6.0, "centre_eV": -10.24, "lower_mark_eV": -10.7, "upper_mark_eV": -10.0}, "Sc 3d": {"electrons_per_atom": 1.6, "centre_eV": null, "lower_mark_eV": null, "upper_mark_eV": -1.6}, "U 6d": {"electrons_per_atom": 2.0, "centre_eV": null, "lower_mark_eV": null, "upper_mark_eV": -2.6}, "U 5f": {"electrons_per_atom": 3.1, "centre_eV": -0.44, "lower_mark_eV": -2.3, "upper_mark_eV": -0.1}, "Se 4p": {"electrons_per_atom": 4.8, "centre_eV": -3.41, "lower_mark_eV": -4.6, "upper_mark_eV": -2.5}}, "states_at_the_fermi_level_per_eV_per_atom": 0.073, "mean_states_per_eV_per_atom_in_ranges_from_the_fermi_level": {"−1.5 to 0 eV": 0.33, "−0.3 to 0 eV": 0.81, "0 to 0.3 eV": 0.062, "0 to 1.5 eV": 0.68}, "shares_at_the_fermi_level_percent": {"U 5f": 83, "Se 4p": 7, "U 6d": 4, "Sc 3d": 3, "the rest": 3}, "states_at_the_fermi_level_per_eV_per_atom_of_its_element": {"Sc 3d": 0.024, "U 6d": 0.019, "U 5f": 0.36, "Se 4p": 0.01}}, "ground_state": {"method": "r²SCAN+rVV10", "program": "our DFT code", "energy_above_hull_meV_per_atom": 11, "magnetic_order": "ferromagnetic", "kind_of_order_is_decided_in_this_method": false}, "notes_on_the_results": {"notes": ["Part of Sc 3d lies far down, among the s bands, which pull its lower mark down to −8.3 eV, and can pull its centre too, which comes out at −3.51 eV, so neither is given as a value.", "Part of U 6d lies far down, among the s bands, which pull its lower mark down to −13.5 eV, and can pull its centre too, which comes out at −4.90 eV, so neither is given as a value.", "Averaged over about 0.1 eV, the curve that gives the ranges' means has 0.172 at its own Fermi level, so the figures at the Fermi level depend much on how the states are smeared and sampled.", "Within 1.5 eV of the Fermi level the density of states, per eV and atom and averaged over about 0.1 eV, is highest (1.65) at the upper end of that range. Unaveraged, it is under 0.002, as in a gap or a very light band, from about −2.13 to −0.53 eV.", "The remaining notes are on the crystal's structure and ground state.", "The magnetic order is undecided, since an order that lay near or below parallel spins in rougher runs has no final run on this structure.", "The ground state's bands, in r²SCAN+rVV10, touch or overlap only slightly, and that functional can close a real gap."]}, "run_times": {"this_property": ["Our DFT code, r²SCAN+rVV10 single point with density of states, with its SCF unconverged (24 atoms, 75 k-points, 432-point k-mesh for the density of states, spin-polarised): 19 min on 16 vCPUs (Intel Xeon).", "Our DFT code, r²SCAN+rVV10 single point with density of states (24 atoms, 75 k-points, 432-point k-mesh for the density of states, spin-polarised): 27 min on 32 vCPUs (Intel Xeon).", "Together these used 20 vCPU-hours."]}}